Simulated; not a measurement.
{"material": "perovskite GdScO₃, as a (001) film at −2% biaxial strain", "wanted": "its permittivity, soft modes and gap, as a capacitor's dielectric", "series": ["perovskite AScO₃, as a (001) film at −2% biaxial strain: A changes", "perovskite GdScO₃, as a (001) film under biaxial strain: the strain changes", "perovskite GdScO₃, as a (hkl) film at −2% biaxial strain: the film's plane changes"], "method": "Plane-wave PAW DFT in VASP 6.6.1 (a patched build, r10), at 0 K and without spin, in a neutral periodic cell, Gd₄Sc₄O₁₂. It has a cutoff of 600 eV, mostly the GW potentials, a correction for Pulay stress, and 16 k-points, moved a quarter of a step off Γ. The 4f shell of Gd is held in the core. The learned potential PET-MAD searched for distortions from 34 shaken starts, in 2 orientations, and PBEsol relaxed its lowest minimum. Each functional relaxed the atoms and the lattice itself, and went on downhill wherever a vibration at Γ was unstable, alone or with a strain, whose stiffness was taken from the learned potential. So only distortions with this cell's period were tried. The film is a bulk cell with no surfaces, which can stretch and shear out of its plane. Its strain is counted from the stress-free cell's lattice in the same functional, made cubic at its own volume, and is positive in tension. Force constants are by central differences: along all 57 directions in PBEsol, and along the soft and polar ones (9 in r²SCAN+rVV10 and 9 in the LDA) in the others, with PBEsol's between the rest. Optical permittivities and Born charges are by perturbation theory, which VASP doesn't have for meta-GGAs. So each permittivity that is labelled r²SCAN+rVV10 has that functional's structure and forces, but PBEsol's optical part and Born charges on that structure. For fields of 1 MV/cm, the atoms are relaxed at fixed strain under the field's forces on their zero-field Born charges, with the symmetry that the field leaves. Gaps are on a finer mesh through Γ. A hybrid's is for the r²SCAN+rVV10 structure, as PBEsol's gap there plus the hybrid's change from it on a coarse mesh. The dielectric-dependent hybrid is PBE0 with its share of exact exchange set to 1 over PBEsol's mean optical permittivity there.", "definitions": "Permittivities are relative and at fixed strain, for one domain with classical ions at 0 K, and have no part from moving walls, hopping defects or carriers. a, b and c are the conventional axes of the ideal perovskite structure, as this cell deforms them. Where it shears them, values along a, b and c are along the three perpendicular directions that lie nearest to them. A mean is a third of the trace. A numerical range is for every force constant being 0.1 eV/Å² stiffer or softer, and a permittivity is given as over a value where a direction that carries a dipole is too flat to resolve. The permittivity between two fields is the change in electric displacement over the change in field, each applied to the relaxed cell. An axis's soft mode is the lowest transverse vibration that gives at least a tenth of the ions' permittivity along it, or else the one that gives most. Where several give about a tenth, a slight change in the forces can change which that is. Even with no strain, a film's plane can split equal vibrations, and so their share. A negative frequency is an imaginary one. A polar distortion is one that allows a polarisation which the ions on their ideal sites wouldn't, and may be only a dopant's off-centring. Shifts are from the nearest ideal sites, less the anions' mean shift. Their polarisation has no part from the electrons, and includes that of the atoms that move around a dopant or vacancy, which isn't ferroelectricity. Space groups hold within 0.012 Å, and coordinations are Hoppe's effective ones. A cell's framework is the bonds of the cations on Sc's sites, up to 1.3 times each one's mean length. The cell counts as its phase while it keeps most of the ideal framework's bonds, gains few others, and keeps roughly its shape, so it may be tilted, distorted, or rebuilt around a dopant.", "known_errors": ["Against measurements, where the first method is judged by marks that were set beforehand. In these checks alone, a cell with any polar distortion counts as having a 1/ε of 0, since none of the measured crystals is ferroelectric.", "1/ε of zirconates, hafnates, scandates and like perovskites at room temperature, in r²SCAN+rVV10, PBEsol and the LDA: 22 values are off by a mean 10%, 13% and 11%, or with signs −2.5%, −8% and −2.3% (mark 20%). That passes.", "1/ε between undoped oxides or their axes, in r²SCAN+rVV10, PBEsol and the LDA: 20 changes are off by 23%, 24% and 26% of their mean size (mark 50%); the sign is right in 20, 20 and 20 of 20 (mark 80%). That passes. Scored again afterwards, with each polar cell's own permittivity: 20 changes are off by 24%, 26% and 26% of their mean size; the sign is right in 20, 19 and 20 of 20.", "Anatase's soft mode under strain, with no measurement on strained rutile, in r²SCAN+rVV10, PBEsol and the LDA: 3 changes are off by 113%, 121% and 62% of their mean size (mark 50%); the sign is right in 3, 3 and 3 of 3 (mark 100%). That misses.", "The permittivity in a field has no check against measurements for such oxides.", "Undoped oxides' soft modes at room temperature, in r²SCAN+rVV10, PBEsol and the LDA: 11 values are off by a mean 17%, 27% and 15%, or with signs −14%, −27% and −9% (mark 15%). That misses.", "Lattice constants from rutile to RuO₂, IrO₂ and SnO₂, in r²SCAN+rVV10, PBEsol and the LDA: 6 changes are off by 10%, 17% and 16% of their mean size (mark 20%); the sign is right in 6, 6 and 6 of 6 (mark 100%). That passes.", "Undoped oxides' lattice constants at room temperature, in r²SCAN+rVV10, PBEsol and the LDA: 12 values are off by a mean 0.2%, 0.3% and 1.2%, or with signs −0.2%, −0.3% and −1.2% (mark 0.5%). That passes.", "Undoped oxides' optical permittivity, which for the first method is PBEsol's on its structure, in r²SCAN+rVV10, PBEsol and the LDA: 7 values are off by a mean 15%, 16% and 15%, or with signs 15%, 16% and 15% (mark 10%). That misses.", "Undoped oxides' gaps, mostly optical ones, in HSE06, the dielectric-dependent hybrid, r²SCAN+rVV10, PBEsol and the LDA: 18 values are off by a mean 8%, 6%, 29%, 42% and 40%, or with signs −2.6%, 3.0%, −29%, −42% and −40% (mark 10%); 11 changes are off by 38%, 20%, 38%, 48% and 43% of their mean size (mark 50%); the sign is right in 10, 11, 10, 9 and 10 of 11 (mark 80%). That passes.", "A ferroelectric cell's permittivity is that of one frozen domain. So a dopant or strain that makes it more polar can lower it here, and yet raise it at room temperature, by bringing the Curie point nearer. No such permittivity has a check against measurements.", "A finer k-mesh moved a soft mode's force constant by up to 0.1 eV/Å² in rutile, anatase and SrTiO₃, which is about 3% of a permittivity of 100, and 30% of one of 1,000. Equivalent axes can differ by as much. Four cases were repeated whole on finer meshes, which moved their gaps by under 1%.", "In the first 63 repeats in Quantum ESPRESSO, with other potentials, PBEsol's 1/ε differed by a median 3%. Soft crystals differed more: KTaO₃'s permittivity was about 330 here and 2,500 there, and BaO's 109 and 75.", "The learned potential slightly favours polar forms. Of the first 135 cells that were searched again from another seed, two ended lower, by 1 and 4 meV per formula unit. "], "static_permittivity_normal_to_the_film": {"r²SCAN+rVV10": 26.5, "PBEsol": 28.6, "LDA": 26.8}, "static_permittivity_along_a_b_c": {"r²SCAN+rVV10": [20.2, 25.5, 26.4], "PBEsol": [21.1, 28.3, 28.5], "LDA": [20.0, 25.9, 26.7]}, "mean_static_permittivity": {"r²SCAN+rVV10": 24.0, "PBEsol": 26.0, "LDA": 24.2}, "principal_static_permittivities": {"r²SCAN+rVV10": [19.6, 25.5, 27.0], "PBEsol": [20.5, 28.3, 29.1], "LDA": [19.4, 25.9, 27.3]}, "optical_permittivity_along_a_b_c": {"PBEsol on the r²SCAN+rVV10 structure": [4.95, 4.68, 4.95], "PBEsol": [4.96, 4.67, 4.95], "LDA": [4.98, 4.69, 4.97]}, "normal to the film": {"static_permittivity's_numerical_range": {"r²SCAN+rVV10": [26.0, 27.1], "PBEsol": [28.0, 29.2], "LDA": [26.3, 27.4]}, "permittivity_between_fields_of_±1_MV_per_cm": {"r²SCAN+rVV10": 26.3, "PBEsol": 28.6, "LDA": 26.7}, "polarisation_gained_in_each_field_uC_per_cm2": {"r²SCAN+rVV10": [2.24, 2.24], "PBEsol": [2.44, 2.44], "LDA": [2.28, 2.28]}, "energy_stored_in_each_field_J_per_cm3": {"r²SCAN+rVV10": [1.12, 1.12], "PBEsol": [1.22, 1.22], "LDA": [1.13, 1.13]}}, "soft_mode_along_a_b_c_per_cm": {"r²SCAN+rVV10": [177, 129, 94], "PBEsol": [171, 77, 91], "LDA": [178, 78, 95]}, "its_share_of_the_ions'_permittivity": {"r²SCAN+rVV10": [0.21, 0.49, 0.12], "PBEsol": [0.21, 0.13, 0.13], "LDA": [0.21, 0.12, 0.12]}, "the_cell's_lowest_and_highest_optical_vibration_per_cm": {"PBEsol": [76, 683]}, "gap_eV": {"r²SCAN+rVV10": 4.97, "PBEsol": 4.39, "LDA": 4.38, "HSE06": 6.23, "dielectric-dependent hybrid": 6.54}, "dielectric-dependent_hybrid's_share_of_exact_exchange": 0.206, "space_group": {"r²SCAN+rVV10": "P2_1/m", "PBEsol": "P2_1/m", "LDA": "P2_1/m"}, "a_b_c_A": {"r²SCAN+rVV10": [3.87, 3.87, 4.024], "PBEsol": [3.86, 3.86, 4.014], "LDA": [3.826, 3.826, 3.981]}, "angles_deg": {"r²SCAN+rVV10": [90.0, 87.1, 90.0], "PBEsol": [90.0, 87.1, 90.0], "LDA": [90.0, 87.0, 90.0]}, "volume_per_formula_unit_A3": {"r²SCAN+rVV10": 60.2, "PBEsol": 59.74, "LDA": 58.19}, "mean_polar_shift_of_Sc_along_a_b_c_A": {"r²SCAN+rVV10": [0.0, 0.0, 0.0], "PBEsol": [0.0, 0.0, 0.0], "LDA": [0.0, 0.0, 0.0]}, "mean_angle_at_the_anions_that_join_octahedra_deg": {"r²SCAN+rVV10": 141.1, "PBEsol": 141.0, "LDA": 141.1}, "as_a_film": {"normal_along_a_b_c": [-0.03, 0.0, 1.0], "mean_stress_in_the_plane_GPa": {"r²SCAN+rVV10": -6.5, "PBEsol": -6.2, "LDA": -6.6}, "energy_over_the_stress-free_cell_meV_per_formula_unit": {"r²SCAN+rVV10": 50.5, "PBEsol": 47.6, "LDA": 48.1}}, "what_explains_them_in_r²SCAN+rVV10": {"by_element": {"Gd": {"mean_bond_A": 2.35, "shortest_bond_A": 2.23, "coordination": 6.1, "largest_shift_A": 0.38, "mean_PBEsol_born_charge_along_a_b_c_e": [4.03, 3.54, 4.06]}, "Sc": {"mean_bond_A": 2.077, "shortest_bond_A": 2.044, "coordination": 6.0, "largest_shift_A": 0.0, "mean_PBEsol_born_charge_along_a_b_c_e": [4.17, 3.95, 4.0]}, "O": {"largest_shift_A": 0.74, "mean_PBEsol_born_charge_along_a_b_c_e": [-2.73, -2.5, -2.69]}}, "framework's_bonds": {"ideal": 24, "lost": 0, "new": 0}, "valence_edge": {"over_the_mean_potential_at_the_oxygen_cores_eV": 121.61, "elements'_shares": {"O": 0.95}}, "conduction_edge": {"over_the_mean_potential_at_the_oxygen_cores_eV": 126.58, "elements'_shares": {"Sc": 0.77, "Gd": 0.14, "O": 0.09}}}, "changes": {"from": "perovskite GdScO₃, as a (001) film at 0% biaxial strain", "1000 over the static permittivity normal to the film": {"r²SCAN+rVV10": -5.2, "PBEsol": -6.0, "LDA": -6.1, "methods_agree_on_the_sign": "yes"}, "1000 over the mean static permittivity": {"r²SCAN+rVV10": 0.7, "PBEsol": -0.5, "LDA": -0.5, "methods_agree_on_the_sign": "too close to tell"}, "the permittivity between fields of ±1 MV/cm normal to the film": {"r²SCAN+rVV10": 3.0, "PBEsol": 4.2, "LDA": 3.7, "methods_agree_on_the_sign": "yes"}, "the gap, in eV": {"r²SCAN+rVV10": -0.08, "PBEsol": -0.09, "LDA": -0.1, "HSE06": -0.1, "dielectric-dependent hybrid": -0.09, "methods_agree_on_the_sign": "yes"}}, "r²SCAN+rVV10_structure": {"cell_A": [[4.073, 0.0, 4.019], [-3.667, 0.0, 4.019], [0.0, -7.74, 0.0]], "fractional_positions": {"Gd": "0.0632 0.0108 0.5000; 0.9368 0.9892 0.0000; 0.5637 0.4791 0.5000; 0.4363 0.5209 0.0000", "Sc": "0.0000 0.5000 0.7500; 0.0000 0.5000 0.2500; 0.5000 0.0000 0.7500; 0.5000 0.0000 0.2500", "O": "0.9464 0.6244 0.5000; 0.0536 0.3756 0.0000; 0.3076 0.3110 0.6855; 0.4515 0.8762 0.5000; 0.3076 0.3110 0.3145; 0.5485 0.1238 0.0000; 0.1934 0.8090 0.8106; 0.1934 0.8090 0.1894; 0.8066 0.1910 0.6894; 0.6924 0.6890 0.8145; 0.8066 0.1910 0.3106; 0.6924 0.6890 0.1855"}}, "run_times": ["a search with the learned potential PET-MAD, 2 runs (20 atoms): 101 to 135 s each on 16 vCPUs (AMD EPYC).", "PBEsol relaxation in VASP, 4 runs (20 atoms): 90 to 247 s each on 16 vCPUs (AMD EPYC, Intel Xeon).", "PBEsol forces on displaced atoms in VASP, 5 runs (20 atoms): 523 to 788 s each on 16 vCPUs (AMD EPYC).", "r²SCAN+rVV10 relaxation in VASP, 2 runs (20 atoms): 604 to 675 s each on 16 vCPUs (AMD EPYC).", "PBEsol permittivity and Born charges by perturbation theory in VASP, 3 runs (20 atoms): 675 to 1,264 s each on 16 vCPUs (AMD EPYC).", "r²SCAN+rVV10 forces on displaced atoms in VASP, 5 runs (20 atoms): 499 to 877 s each on 16 vCPUs (AMD EPYC, Intel Xeon).", "r²SCAN+rVV10 relaxation under constant forces in VASP (20 atoms): 984 s on 16 vCPUs (AMD EPYC).", "r²SCAN+rVV10 levels on a fine mesh in VASP (20 atoms): 285 s on 16 vCPUs (AMD EPYC).", "PBEsol relaxation under constant forces in VASP (20 atoms): 165 s on 16 vCPUs (AMD EPYC).", "PBEsol levels on a fine mesh in VASP, 3 runs (20 atoms): 111 to 183 s each on 16 vCPUs (AMD EPYC, Intel Xeon).", "LDA relaxation in VASP, 2 runs (20 atoms): 166 to 191 s each on 16 vCPUs (AMD EPYC).", "LDA forces on displaced atoms in VASP, 2 runs (20 atoms): 443 to 674 s each on 16 vCPUs (AMD EPYC).", "LDA permittivity and Born charges by perturbation theory in VASP (20 atoms): 894 s on 16 vCPUs (AMD EPYC).", "LDA relaxation under constant forces in VASP (20 atoms): 148 s on 16 vCPUs (AMD EPYC).", "LDA levels on a fine mesh in VASP (20 atoms): 161 s on 16 vCPUs (AMD EPYC).", "HSE06 single point in VASP, 2 runs (20 atoms): 456 to 501 s each on 32 vCPUs (AMD EPYC).", "dielectric-dependent hybrid single point in VASP (20 atoms): 431 s on 32 vCPUs (AMD EPYC)."]}